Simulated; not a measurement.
{"formula": "RbLa2CuSe3S", "space_group": "Cmcm", "property": "orbital make-up of the electronic states", "method": {"name": "r²SCAN+rVV10, with Löwdin's projections of the states", "program": "our DFT code", "known_error": "In our tests on 61 crystals, our DFT code and VASP agreed within 0.05 eV on a centre and 1 point on a share nine times in ten, but another choice of orbitals often changes a share by 10 to 60% of itself, and typically moves a centre by 0.1 eV, or by 0.3 for an early metal's d and 0.7 for a metal's p."}, "notes": ["Our DFT code projects the states on free atoms' orbitals, made orthogonal by Löwdin's method, and our own script averages over energy, so counts and shares are approximate.", "A shell's centre is the mean energy of the middle 80% of its filled states, over all its element's atoms, and its marks are the means around their 10% and 90% points. Its count includes its share of the bonds, so a formally empty shell has one too.", "Energies are from the valence-band top, and states are counted down to −12 eV, or −17 for Rb 4p, La 5d, Se 4p and S 3p. A shell may have gaps between its marks, so its centre is a mean and needn't be a level. Weight in a distant band can pull a mark far out, and the centre too.", "The shares of the highest filled and the lowest empty state are means over any states that are degenerate with them. Those within 0.3 eV can differ, since a flatter band nearby can outweigh that state.", "The rest of the states lies in shells that aren't named, such as most elements' outer s, or in no orbital, as between the atoms. Most metals' empty p shells aren't projected on, so their neighbours' counts and shares take in part of that weight.", "The d shell of La is wide enough to take in part of the neighbours' states, so its weight in the filled states can be too high.", "The f shell of La is empty in the free atom, so its count is mixed in from other states, and its weight in the filled states depends much on the projection.", "r²SCAN puts the empty f levels of La too low, so their share of the lowest empty states can be too high.", "These states are calculated without spin–orbit coupling, which would split Rb 4p and Se 4p.", "The remaining notes are on the crystal's structure and ground state.", "r²SCAN+rVV10 puts Cu's and Ag's filled d levels too high, so such a compound's gap is typically 0.6 to 1.1 eV too narrow, and can close."], "structure": {"cell": {"a": 4.246, "b": 14.645, "c": 14.548}, "sites": [["Rb", "4c", 0, 0.0968, 0.25], ["La", "8f", 0, 0.3645, 0.0651], ["Cu", "4c", 0, 0.8381, 0.25], ["Se", "4a", 0, 0, 0], ["Se", "8f", 0, 0.2664, 0.6173], ["S", "4c", 0, 0.4194, 0.25]], "relaxed_in": "r²SCAN+rVV10", "starting_structure": "a calculated one from the Open Quantum Materials Database"}, "values": {"filled_shells": {"Rb 4p": {"electrons_per_atom": 6.0, "centre_eV": -10.56, "lower_mark_eV": -10.7, "upper_mark_eV": -10.5}, "La 5d": {"electrons_per_atom": 1.8, "centre_eV": null, "lower_mark_eV": null, "upper_mark_eV": -1.1}, "La 4f": {"electrons_per_atom": 0.2, "centre_eV": -1.43, "lower_mark_eV": -3.4, "upper_mark_eV": -0.3}, "Cu 3d": {"electrons_per_atom": 9.8, "centre_eV": -1.48, "lower_mark_eV": -2.9, "upper_mark_eV": -0.4}, "Se 4p": {"electrons_per_atom": 4.8, "centre_eV": -2.14, "lower_mark_eV": -3.4, "upper_mark_eV": -0.8}, "S 3p": {"electrons_per_atom": 4.9, "centre_eV": -2.6, "lower_mark_eV": -4.1, "upper_mark_eV": -0.5}}, "shares_within_0.3_eV_of_the_valence_band_top_percent": {"Cu 3d": 46, "Se 4p": 22, "S 3p": 22, "La 4f": 4, "La 5d": 3, "the rest": 3}, "shares_within_0.3_eV_of_the_conduction_band_bottom_percent": {"La 5d": 76, "Se 4p": 8, "La 4f": 7, "Cu 3d": 1, "the rest": 7}, "shares_of_the_highest_filled_state_percent": {"Cu 3d": 47, "S 3p": 28, "Se 4p": 18, "La 4f": 3, "La 5d": 1, "the rest": 3}, "shares_of_the_lowest_empty_state_percent": {"La 5d": 78, "Se 4p": 7, "La 4f": 4, "Cu 3d": 2, "S 3p": 1, "the rest": 9}}, "ground_state": {"method": "r²SCAN+rVV10", "program": "our DFT code", "energy_above_hull_meV_per_atom": 19, "magnetic_order": "none"}, "notes_on_the_results": {"notes": ["Part of La 5d lies far down, among the s bands, which pull its lower mark down to −11.4 eV, and can pull its centre too, which comes out at −3.27 eV, so neither is given as a value.", "The highest energy at which Rb 4p holds most of the states is −10.39 eV, and the next band begins 5.75 eV above that."]}, "run_times": {"this_property": ["Our DFT code, r²SCAN+rVV10 single point with density of states (16 atoms, 108 k-points, 784-point k-mesh for the density of states): 50 s on 16 vCPUs (AMD EPYC)."]}}